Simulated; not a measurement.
{"formula": "Y2Pd3", "space_group": "Immm", "property": "orbital make-up of the electronic states", "method": {"name": "r²SCAN, with Löwdin's projections of the states", "program": "our DFT code", "known_error": "In our tests on 61 crystals, our DFT code and VASP agreed within 0.05 eV on a centre and 1 point on a share nine times in ten, but another choice of orbitals often changes a share by 10 to 60% of itself, and typically moves a centre by 0.1 eV, or by 0.3 for an early metal's d and 0.7 for a metal's p."}, "notes": ["Our DFT code projects the states on free atoms' orbitals, made orthogonal by Löwdin's method, and our own script averages over energy, so counts and shares are approximate.", "A shell's centre is the mean energy of the middle 80% of its filled states, over all its element's atoms, and its marks are the means around their 10% and 90% points. Its count includes its share of the bonds, so a formally empty shell has one too.", "Energies are from the Fermi level, and states are counted down to −12 eV, or −17 for Y 4d. A shell may have gaps between its marks, so its centre is a mean and needn't be a level. Weight in a distant band can pull a mark far out, and the centre too.", "Densities of states are of both spins, and are converged to about 5%, except beside narrow peaks and in dips. Those at the Fermi level are averaged over about 0.1 eV, so beside a steep edge they take in its tail.", "The rest of the states lies in shells that aren't named, such as most elements' outer s, or in no orbital, as between the atoms. Most metals' empty p shells aren't projected on, so their neighbours' counts and shares take in part of that weight.", "The d shell of Y is wide enough to take in part of the neighbours' states, so its weight in the filled states and at the Fermi level can be too high."], "values": {"filled_shells": {"Y 4d": {"electrons_per_atom": 1.9, "centre_eV": -2.5, "lower_mark_eV": -4.4, "upper_mark_eV": -0.3}, "Pd 4d": {"electrons_per_atom": 9.3, "centre_eV": -3.19, "lower_mark_eV": -4.3, "upper_mark_eV": -1.8}}, "states_at_the_fermi_level_per_eV_per_atom": 0.53, "mean_states_per_eV_per_atom_in_ranges_from_the_fermi_level": {"−1.5 to 0 eV": 0.51, "−0.3 to 0 eV": 0.54, "0 to 0.3 eV": 0.51, "0 to 1.5 eV": 0.6}, "shares_at_the_fermi_level_percent": {"Y 4d": 53, "Pd 4d": 17, "the rest": 29}, "states_at_the_fermi_level_per_eV_per_atom_of_its_element": {"Y 4d": 0.71, "Pd 4d": 0.15}}, "structure": {"cell": {"a": 4.026, "b": 6.61, "c": 7.746}, "sites": [["Y", "4i", 0, 0, 0.2747], ["Pd", "2b", 0, 0.5, 0.5], ["Pd", "4g", 0, 0.2964, 0]], "relaxed_in": "r²SCAN", "starting_structure": "a calculated one from the Alexandria database"}, "ground_state": {"method": "r²SCAN", "program": "our DFT code", "energy_above_hull_meV_per_atom": 49, "magnetic_order": "none"}, "notes_on_the_results": {"notes": ["Within 1.5 eV of the Fermi level the density of states, per eV and atom and averaged over about 0.1 eV, is highest (1.00) at +1.10 eV. Within 1.5 eV of the Fermi level it is lowest (0.31) at −0.75 eV."]}, "run_times": {"this_property": ["Our DFT code, r²SCAN single point with density of states (5 atoms, 10×10×10 k-mesh, 19×19×19 k-mesh for the density of states): 15 s on 16 vCPUs (AMD EPYC)."]}}